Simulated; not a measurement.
{"formula": "Li4Ta3NbO12", "space_group": "R3", "property": "vacancy", "of": {"defect": "Ta vacancy", "site": ["Ta", "3a", 0, 0, 0.8904], "charge": 0}, "method": {"name": "r²SCAN supercell, relaxed in a fixed cell", "program": "dft", "known_error": "In 25 pure metals the vacancy's energy was 0.3 eV from the measured one on average and up to 1.1 eV off, and five vacancies other than O's in compounds with a gap were 0.2 to 1.1 eV too low; no alloy or metallic compound was checked, and of magnetic compounds only two oxides, whose O vacancies were 0.3 and 0.9 eV too high."}, "notes": ["It is in a supercell of 80 atoms that repeats every 10.3 Å.", "In the compound the chemical potential of Ta is at most its element's, and wherever it is lower, the vacancy costs less by as much.", "Only the neutral defect was calculated, though in a crystal with a gap a charged one may cost less.", "An element's sites are numbered in the order in which the structure lists them.", "The values leave out spin–orbit coupling.", "The remaining notes are on the crystal's structure and ground state.", "In a wide-gap oxide of Ti, V, Nb, Ta, Mo or W, the gap in r²SCAN is typically 0 to 15% below the measured edge of absorption, by our tests."], "caution": "Some of these results are doubtful; see the notes after them.", "values": {"formation_energy_with_its_atom_put_in_its_element_eV": 14.92, "the_same_with_no_atom_moved_eV": 20.48, "element_as": "bcc Ta (space group Im-3m)", "change_of_net_moment_muB": 1.0}, "structure": {"cell": {"a": 5.136, "c": 27.638}, "sites": [["Li", "3a", 0, 0, 0], ["Li", "3a", 0, 0, 0.2489], ["Li", "3a", 0, 0, 0.4987], ["Li", "3a", 0, 0, 0.7482], ["Ta", "3a", 0, 0, 0.1405], ["Ta", "3a", 0, 0, 0.3905], ["Ta", "3a", 0, 0, 0.8904], ["Nb", "3a", 0, 0, 0.6402], ["O", "9b", 0.0459, 0.7025, 0.3567], ["O", "9b", 0.0469, 0.3439, 0.1067], ["O", "9b", 0.0469, 0.3436, 0.6066], ["O", "9b", 0.0471, 0.703, 0.8567]], "relaxed_in": "r²SCAN", "starting_structure": "an ordered model of a disordered alloy, made by putting other elements into a structure from the Materials Project or the Crystallography Open Database and relaxing it with the learned potential PET-OMat"}, "ground_state": {"method": "r²SCAN", "program": "dft", "energy_above_hull_meV_per_atom": 1, "magnetic_order": "none"}, "notes_on_the_results": {"notes": ["Of the sites that DFT relaxed, the cheapest is Ta3.", "Relaxing moves the nearest atoms: 6 O by between 0.92 Å inwards and 0.19 Å outwards. That counts only the distance from the site, and the whole move is up to 1.82 Å. The distances that shorten by 0.4 Å or more, to under 3.6 Å, are 2 O–O from 2.87 to 1.35 Å, 1 O–Ta from 4.61 to 3.25 Å, 1 O–Ta from 3.83 to 3.33 Å, 1 Li–O from 3.43 to 2.94 Å, 1 Li–O from 4.59 to 3.00 Å, 1 Li–O from 4.69 to 3.24 Å and 6 more, which may include new bonds.", "The crystal's gap in r²SCAN is 4.15 eV, and the vacancy leaves 1.0 electrons in it, about 0.3 eV above the valence band, and 1.0 empty states in it, about 2.0 eV above the valence band.", "Many real oxides, nitrides and halides trap a hole on one or two anions beside a cation's vacancy, and a functional without exact exchange tends to spread it. So such a vacancy's empty levels may lie much deeper in the gap, and nothing here shows that it is a shallow acceptor.", "A learned potential (PET-OMat) gave DFT its first guesses. It also pushed the atoms around this vacancy to look for other minima, and the lowest that it reached in that way led DFT to the form that counts. Such a search can miss a still lower one. 18 further starting structures for DFT had a new bond or two between the vacancy's anions. Those gave no clearly lower form. Also relaxed: Ta2 from a pushed guess, 0.05 eV higher (its largest move is O's 1.82 Å, its shortest new contact is O–O at 1.33 Å and its highest filled level lies about 0.5 eV above the valence band); Ta1 from a pushed guess, 0.18 eV higher (its largest move is O's 1.82 Å, its shortest new contact is O–O at 1.33 Å and its highest filled level lies about 0.4 eV above the valence band); Ta2 from a starting structure with bonded anions, 0.70 eV higher (its largest move is O's 1.70 Å, its shortest new contact is O–O at 1.29 Å and its highest filled level lies about 0.3 eV above the valence band); Ta3 from a starting structure with bonded anions, 0.73 eV higher; Ta3 from a starting structure with bonded anions, 0.79 eV higher; Ta1 from a starting structure with bonded anions, 0.94 eV higher; Ta1 from a starting structure with bonded anions, 0.99 eV higher; Ta2 from a starting structure with bonded anions, 1.12 eV higher; Ta3 from a starting structure with bonded anions, 1.15 eV higher; Ta1 from a starting structure with bonded anions, 1.46 eV higher; Ta1 from a starting structure with bonded anions, 2.27 eV higher; Ta2 from a starting structure with bonded anions, 2.30 eV higher; and 7 more."]}, "run_times": {"this_property": ["The learned potential PET-OMat, relaxations of a supercell with a vacancy (79 atoms, 3 defect positions): 4.5 min on 16 vCPUs (AMD EPYC).", "r²SCAN relaxation in a fixed cell, 49 runs (2×2×2 k-mesh): from 34 s (79 atoms, spin-polarised, 5 steps) to 2.5 min (79 atoms, 24 steps) on 16 vCPUs, summing to 61 min.", "r²SCAN single point, 53 runs (79 atoms, spin-polarised): from 18 s (2×2×2 k-mesh) to 1.7 min (25 k-points) on 16 vCPUs (AMD EPYC), summing to 34 min.", "r²SCAN single point (20 atoms, 100 k-points): 14 s on 4 vCPUs (Intel Xeon 6975P-C).", "Together these used 26 vCPU-hours.", "Its runs, timed or not, include those on the perfect crystal, but not any shared ones behind its element's energy."]}}